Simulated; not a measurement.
{"formula": "V5Ge3C", "space_group": "P6_3/mcm", "property": "magnetic ground state among collinear orders", "method": {"name": "r²SCAN", "program": "dft", "known_error": "On metals of V to Ni other than oxides and halides in our tests, it told rightly whether a magnet has a net moment or is an antiferromagnet in 82 of 96, made strong magnets' net moments 14% too large on average, and gave moments to 13 of 22 that have no magnetic order. Its competing phases and elements may have used any of our builds. Put on one zero, their energies agreed within 0.13 meV per atom in nine of ten, but about one magnetic run in fifty ended in another state."}, "notes": ["The moments are spins alone, and a site's is that within a sphere whose radius is about 0.4 of its atom's shortest bond.", "A label such as V1 counts that element's sites, in the structure's order.", "Plain r²SCAN's moments in the antiferromagnetic metals that we tested were about right where the measured ones are large, but 1 to 2 μB too high where those are about 2 μB or less. Plain r²SCAN also gives moments, small or large, to many metals that have no magnetic order."], "caution": "Some of these results are doubtful; see the notes after them.", "values": {"magnetic_order": "antiferromagnetic", "kind_of_order_is_decided_in_this_method": true, "net_moment_μB_per_formula_unit": 0.0, "site_moments_μB": {"V1": [0.87, -0.87], "V2": [0.39, -0.39, 0.31, -0.31]}, "list_of_orders": [{"order": "the ground state's order (spins opposed in all of the V1–V1 pairs at 2.53 Å and 2/3 of the V2–V2 pairs at 2.81 Å)", "energy_meV_per_magnetic_atom": -7.3}, {"order": "spins opposed in all of the V1–V1 pairs at 2.53 Å and all of the V2–V2 pairs at 2.81 Å (0.3 to 0.8 μB on only 4/5 of the V)", "energy_meV_per_magnetic_atom": -7.2}, {"order": "spins opposed in all of the V1–V1 pairs at 2.53 Å (0.8 μB on only 2/5 of the V)", "energy_meV_per_magnetic_atom": -5.9}, {"order": "no moments", "energy_meV_per_magnetic_atom": 0}]}, "structure": {"cell": {"a": 7.216, "c": 5.069}, "sites": [["V", "4d", "1/3", "2/3", 0], ["V", "6g", 0.2252, 0, 0.25], ["Ge", "6g", 0.5942, 0, 0.25], ["C", "2b", 0, 0, 0]], "relaxed_in": "r²SCAN", "starting_structure": "a calculated one from the Open Quantum Materials Database"}, "ground_state": {"method": "r²SCAN", "program": "dft", "energy_above_hull_meV_per_atom": 21}, "notes_on_the_results": {"notes": ["By their coarse meshes of k-points, the list's energies can be several meV off.", "Spins are opposed in all of the V1–V1 pairs at 2.53 Å. The spins form alternating (001) layers, 2.5 Å apart. DFT often gives a metal weak moments that the real one lacks, so this one's may not be real.", "This is the lowest state found from 52 collinear starts. The list's distances and energies, per magnetic atom, are from rougher runs with fewer k-points, on the structure relaxed from parallel spins. With the two compared states relaxed and with the full k-points, this state lies 9.0 meV per magnetic atom below the state without moments. The atoms that count as magnetic here are 2/5 of the V."]}}